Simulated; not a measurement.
{"formula": "BaSrAs2", "space_group": "P-62m", "property": "dielectric response", "method": {"name": "r²SCAN perturbation theory for the field, and r²SCAN+rVV10 finite displacements for the vibrations, at 0 K", "program": "dft", "known_error": "In our tests against measurements, in r²SCAN, electronic permittivities of main-group and closed-shell compounds were typically 4% too high (65 crystals), and static ones under 20 were 4% off (85, mostly measured at room temperature)."}, "notes": ["In our tests on crystals that have gaps under 1.5 eV and no Pb or Bi, the electronic permittivity was up to 40% off.", "The indices and the reflectance, at normal incidence, hold well below the gap and above the vibrations, and the polarisability is by Clausius and Mossotti's relation. A single permittivity is a mean over directions, and the single index and the reflectance follow from the mean electronic permittivity. The principal indices are listed lowest first, and the birefringence is their spread.", "Tensors have x along a and y in the plane of a and b, and a Born tensor is that of the atom at its site's listed position, with a row for each direction of the field. An element's sites are numbered in the structure's order.", "The listed frequencies are harmonic, at Γ and transverse, with each degenerate set given once. Stability away from Γ wasn't calculated.", "The static permittivity is for a cell that keeps its shape, so it leaves out any part from a piezoelectric strain."], "caution": "Some of these results are doubtful; see the notes after them.", "structure": {"cell": {"a": 8.555, "c": 6.297}, "sites": [["Ba", "3f", 0.3098, 0, 0], ["Sr", "3g", 0.6481, 0, 0.5], ["As", "2e", 0, 0, 0.3056], ["As", "4h", "1/3", "2/3", 0.2092]], "relaxed_in": "r²SCAN+rVV10", "starting_structure": "a calculated one from the Open Quantum Materials Database"}, "values": {"static_permittivity": 12.5, "electronic_permittivity": 7.56, "ionic_permittivity": 4.93, "refractive_index": 2.75, "principal_refractive_indices": [2.512, 2.512, 3.169], "birefringence": 0.658, "reflectance_below_the_gap": 0.218, "electronic_polarisability_Å3_per_formula_unit": 21.8, "static_permittivity_tensor": [[10.2, 0, 0], [0, 10.2, 0], [0, 0, 17.1]], "electronic_permittivity_tensor": [[6.31, 0, 0], [0, 6.31, 0], [0, 0, 10.0]], "born_charges_e": [{"site": "Ba", "mean": 2.03, "tensor": [[2.19, 0, 0], [0, 2.01, 0], [0, 0, 1.88]]}, {"site": "Sr", "mean": 2.29, "tensor": [[2.14, 0, 0], [0, 2.19, 0], [0, 0, 2.54]]}, {"site": "As1", "mean": -2.16, "tensor": [[-2.17, 0, 0], [0, -2.17, 0], [0, 0, -2.15]]}, {"site": "As2", "mean": -2.16, "tensor": [[-2.12, 0.03, 0], [-0.03, -2.12, 0], [0, 0, -2.24]]}], "infrared_active_frequencies_cm-1": [84, 90, 98, 105, 112, 128, 135, 145, 152], "permittivity_that_each_adds": [0.0, 0.36, 0.22, 0.08, 2.0, 0.01, 0.29, 1.19, 0.78], "other_optical_frequencies_cm-1": [63, 81, 82, 89, 91, 102, 125, 130, 131, 133, 176, 178, 262], "highest_polar_longitudinal_frequency_cm-1": 183}, "ground_state": {"method": "r²SCAN+rVV10", "program": "dft", "energy_above_hull_meV_per_atom": 41, "magnetic_order": "none"}, "notes_on_the_results": {"notes": ["The least direct gap is only 0.78 eV in r²SCAN+rVV10, whose gaps are usually too narrow, so the electronic permittivity and the figures that grow with it may be too large. In our tests r²SCAN's ε∞ was 7% above measurement in GaAs, but 29% in Cu₂O, whose band edge has d states.", "Of the 4.93 that the ions add to the mean permittivity, 2.00 comes from the vibration at 112 cm⁻¹ (kinetic energy 61% As, 28% Sr and 11% Ba), 1.19 from that at 145 cm⁻¹ (65% As and 29% Ba) and 0.78 from that at 152 cm⁻¹ (59% As and 40% Ba). The lowest vibration that adds 0.1 or more is at 90 cm⁻¹ (94% As), and adds 0.36. The polar vibrations' mean frequency, weighted by what each adds and taken over inverse squares, is 120 cm⁻¹.", "The lowest optical vibration's kinetic energy is 52% Ba and 47% As, and the highest one's 98% As.", "The remaining notes are on the crystal's structure and ground state.", "Another structure of this formula, one from OQMD in space group P-62m too but with its atoms arranged differently, lies 38 meV per atom below the crystal.", "In r²SCAN+rVV10, a gap as narrow as this crystal's is often half the real one, or less."]}, "run_times": {"this_property": ["r²SCAN+rVV10 finite-difference Γ-point phonons with their ground state (12 atoms, 150 k-points): 6.1 min on 16 vCPUs (Intel Xeon).", "r²SCAN DFPT permittivity and Born charges with their ground state (12 atoms, 150 k-points, further k-points of its own for the field's response): 77 s on 16 vCPUs (AMD EPYC).", "Together these used 2.0 vCPU-hours."]}}